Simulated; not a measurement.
{"formula": "SrIrGa3", "space_group": "I4mm", "property": "Mössbauer parameters", "of": {"nucleus": "193Ir"}, "method": {"name": "r²SCAN", "program": "dft", "known_error": "In our tests its isomer shifts missed 7 measured ones by 0.12 mm/s on average, of a range of 2.5, but none was in an alloy."}, "notes": ["The parameters are for atoms at rest. They are calculated with harder PAW data than usual. Velocities are for the γ ray of 73 keV.", "The isomer shift is against Ir metal, from the density at the nucleus by a straight line that is fitted to the measured shifts of 7 sites. So few sites make the known error itself unsure, and five of them are complex ions, which we calculated in salts of our own choice.", "The values leave out spin–orbit coupling."], "structure": {"cell": {"a": 4.391, "c": 10.542}, "sites": [["Sr", "2a", 0, 0, 0], ["Ir", "2a", 0, 0, 0.3675], ["Ga", "2a", 0, 0, 0.5992], ["Ga", "4b", 0, 0.5, 0.2545]], "relaxed_in": "r²SCAN", "starting_structure": "a calculated one from the Open Quantum Materials Database"}, "values": {"sites": {"Ir": {"isomer_shift_mm_per_s": 0.6, "quadrupole_splitting_mm_per_s": 0}}}, "ground_state": {"method": "r²SCAN", "program": "dft", "energy_above_hull_meV_per_atom": 44, "magnetic_order": "none"}, "notes_on_the_results": {"notes": ["By Löwdin's projections, Ir's d orbitals hold 8.17 electrons. These counts move charge from anions to cations, so they compare only between sites with like neighbours, and to about 0.03 electron.", "The remaining notes are on the crystal's structure and ground state.", "Another structure of this formula, one from Alexandria in space group Cmcm, lies 23 meV per atom below the crystal."]}, "run_times": {"this_property": ["r²SCAN single point with electric field gradients, 2 runs (5 atoms, 800 eV cutoff): 82 s (1,944 k-points) and 2.6 min (4,000 k-points) on 4 vCPUs (Intel Xeon).", "r²SCAN single point (5 atoms, 864 k-points): 31 s on 4 vCPUs (Intel Xeon).", "Together these used 18 vCPU-minutes."]}}